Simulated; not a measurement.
{"formula": "Mn4Co5Ga", "space_group": "P4/mmm", "property": "altermagnetism and spin splitting", "method": {"name": "r²SCAN", "program": "dft", "known_error": "Its classing of a given order agreed with a second analysis for all 137 antiferromagnets in our tests, so it is as sure as the calculated order and structure."}, "notes": ["These values belong to the calculated collinear order, which may well not be the real one, and another order would have others.", "The remaining notes are on the crystal's structure and ground state.", "r²SCAN puts the magnetic metals Cr, Fe and Co too low in energy beside many of their compounds, so one that has been made can seem unstable, most of all where that element is among its competing phases.", "r²SCAN can give a metal moments that are too large, or that the real one lacks, and can choose the wrong order.", "r²SCAN's large moments on Mn made several metals' volumes over 5% too large in our tests."], "values": {"is_altermagnet": false, "largest_spin_moment_within_a_sphere_μB": 3.15}, "structure": {"cell": {"a": 2.862, "c": 14.148}, "sites": [["Mn", "2g", 0, 0, 0.0998], ["Mn", "2g", 0, 0, 0.2993], ["Co", "1c", 0.5, 0.5, 0], ["Co", "2h", 0.5, 0.5, 0.1993], ["Co", "2h", 0.5, 0.5, 0.4002], ["Ga", "1b", 0, 0, 0.5]], "relaxed_in": "r²SCAN", "starting_structure": "a calculated one from the Alexandria database"}, "ground_state": {"method": "r²SCAN", "program": "dft", "energy_above_hull_meV_per_atom": 60, "magnetic_order": "antiferromagnetic"}, "notes_on_the_results": {"notes": ["In the calculated order, spins are parallel out to 2.48 Å, and opposed in all of the Co3–Co3 pairs at 2.83 Å and in none of the Co2–Co3 pairs at 2.84 Å. An element's sites are numbered as they come in the structure. The real crystal's pattern can be another.", "It isn't an altermagnet, since a translation takes one spin's atoms to the other's, which makes the two spins' bands the same at every k-point. None of the orders that were searched is one."]}}